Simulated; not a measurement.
{"series": "MoO2F* → MoO2* + F*, on the clean faces of conductors", "what_changes": "the face", "about": "These values are gathered from the members' own records, and the series may have further members that aren't given here. A pair of members is compared in the methods that have both. The methods disagree on it if two put it in opposite orders, each by more than any stated margin, and it's otherwise too close to tell if one is within that margin. Signs are counted likewise. A percentage is null where the mean size is within the margin. Agreement between methods doesn't show that they're right.", "quantities": [{"quantity": "the reaction's energy, in eV", "methods_and_checks": ["Plane-wave PAW DFT. rev-vdW-DF2 made the structures and vibrations, from starts that learned potentials proposed, and r²SCAN+rVV10, optB88-vdW and RPBE are single points on those structures. optB88-vdW is close kin to rev-vdW-DF2, so their agreement shows little, and RPBE has no dispersion, so it binds large fragments too weakly. A star marks what is adsorbed. Each fragment is alone in its cell on a clean face, where a film that grows is crowded and rough. Energies are electronic, with no zero-point energy unless they say so. Against 9 binding energies of H, O and small molecules on Ru, Rh and Ir, derived from measurements, the mean absolute error was 0.33 eV (29% of the mean size) in rev-vdW-DF2, 0.49 (43%) in r²SCAN+rVV10, 0.33 (29%) in optB88-vdW and 0.29 (25%) in RPBE. In rev-vdW-DF2, all of them were too strong. RPBE's error is mostly that of NH₃ and two alkanes, which it binds too weakly or not at all. In rev-vdW-DF2, 7 differences between them of over 0.2 eV (0.61 on average) were 25% off, and 100% had the right sign. So rev-vdW-DF2 missed our pass mark (0.2 eV and 25%, with differences under 50% off and 85% right in sign). Trends between faces are barely tested. No measured case had a halogen, a precursor or a large ligand, or was on Mo or a compound. In all 26 whole reactions that were checked against tabulated enthalpies (of metal halides, carbonyls and RuO₄), all four methods put the way from the gaseous precursor to the film too far uphill, by a mean 1.6 to 1.9 eV a molecule (47% to 57% of the mean size). Their spread doesn't show this error, and how it's shared among the steps is unknown."], "members": [{"member": "Mo(110)", "rev-vdW-DF2": 0.08, "r²SCAN+rVV10": 0.0, "optB88-vdW": 0.06, "RPBE": 0.3}, {"member": "Mo(111)", "rev-vdW-DF2": 0.22, "r²SCAN+rVV10": 0.37, "optB88-vdW": 0.19, "RPBE": 0.1}, {"member": "Mo(321)", "rev-vdW-DF2": -0.98, "r²SCAN+rVV10": -1.1, "optB88-vdW": -0.98, "RPBE": -0.96}], "agreement": {"margin": 0.05, "all methods but RPBE": {"on_each_member's_sign": {"agree": 2, "disagree": 0, "too_close_to_tell": 1}, "on_each_pair's_order": {"agree": 3, "disagree": 0}}, "all methods": {"on_each_member's_sign": {"agree": 2, "disagree": 0, "too_close_to_tell": 1}, "on_each_pair's_order": {"agree": 2, "disagree": 1}}, "r²SCAN+rVV10 against rev-vdW-DF2": {"on_each_member's_sign": {"agree": 2, "disagree": 0, "too_close_to_tell": 1}, "on_each_pair's_order": {"agree": 3, "disagree": 0}, "mean_difference": -0.0167, "mean_absolute_difference_as_percent_of_the_mean_size": 27.3, "mean_absolute_difference_in_changes_between_members_as_percent_of_their_mean_size": 22.5}, "optB88-vdW against rev-vdW-DF2": {"on_each_member's_sign": {"agree": 3, "disagree": 0}, "on_each_pair's_order": {"agree": 3, "disagree": 0}, "mean_difference": -0.0167, "mean_absolute_difference_as_percent_of_the_mean_size": 3.9, "mean_absolute_difference_in_changes_between_members_as_percent_of_their_mean_size": 2.5}, "RPBE against rev-vdW-DF2": {"on_each_member's_sign": {"agree": 3, "disagree": 0}, "on_each_pair's_order": {"agree": 2, "disagree": 1}, "mean_difference": 0.04, "mean_absolute_difference_as_percent_of_the_mean_size": 28.1, "mean_absolute_difference_in_changes_between_members_as_percent_of_their_mean_size": 28.3}}}, {"quantity": "the barrier, as the rise from the reactants to the highest of them, the top and the products, in eV", "methods_and_checks": ["Plane-wave PAW DFT. rev-vdW-DF2 made the structures and vibrations, from starts that learned potentials proposed, and r²SCAN+rVV10, optB88-vdW and RPBE are single points on those structures. optB88-vdW is close kin to rev-vdW-DF2, so their agreement shows little, and RPBE has no dispersion, so it binds large fragments too weakly. A star marks what is adsorbed. Each fragment is alone in its cell on a clean face, where a film that grows is crowded and rough. Energies are electronic, with no zero-point energy unless they say so. Against 15 barriers of small molecules on Ru, Rh, Ir and NiAl, derived from measurements (three are those of functionals that match molecular beams, one of them RPBE), the mean absolute error was 0.41 eV (46% of the mean size) in rev-vdW-DF2, 0.50 (55%) in r²SCAN+rVV10, 0.35 (39%) in optB88-vdW and 0.16 (18%) in RPBE. On average rev-vdW-DF2 put the 7 from the gas 0.56 eV (77%) too low, the 5 splittings on the surface 0.29 eV (31%) too low and the 3 recombinations 0.28 eV (22%) too high. In rev-vdW-DF2, 29 differences between them of over 0.2 eV (0.87 on average) were 58% off, and 86% had the right sign. So rev-vdW-DF2 missed our pass mark (0.2 eV and 25%, with differences under 50% off and 85% right in sign). RPBE met it. Trends between faces are barely tested. No measured case had a halogen, a precursor or a large ligand, or was on Mo or a silicide. In all 26 whole reactions that were checked against tabulated enthalpies (of metal halides, carbonyls and RuO₄), all four methods put the way from the gaseous precursor to the film too far uphill, by a mean 1.6 to 1.9 eV a molecule (47% to 57% of the mean size). Their spread doesn't show this error, and how it's shared among the steps is unknown."], "members": [{"member": "Mo(110)", "rev-vdW-DF2": 0.65, "r²SCAN+rVV10": 0.64, "optB88-vdW": 0.62, "RPBE": 0.79}, {"member": "Mo(111)", "note": "On a rigid slab the saddle has no imaginary mode, so its lowest one is left out of the rates.", "rev-vdW-DF2": 0.29, "r²SCAN+rVV10": 0.4, "optB88-vdW": 0.27, "RPBE": 0.18}, {"member": "Mo(321)", "rev-vdW-DF2": 0.22, "r²SCAN+rVV10": 0.2, "optB88-vdW": 0.2, "RPBE": 0.33}], "agreement": {"margin": 0.05, "all methods but RPBE": {"on_each_member's_sign": {"agree": 3, "disagree": 0}, "on_each_pair's_order": {"agree": 3, "disagree": 0}}, "all methods": {"on_each_member's_sign": {"agree": 3, "disagree": 0}, "on_each_pair's_order": {"agree": 2, "disagree": 1}}, "r²SCAN+rVV10 against rev-vdW-DF2": {"on_each_member's_sign": {"agree": 3, "disagree": 0}, "on_each_pair's_order": {"agree": 3, "disagree": 0}, "mean_difference": 0.0267, "mean_absolute_difference_as_percent_of_the_mean_size": 12.1, "mean_absolute_difference_in_changes_between_members_as_percent_of_their_mean_size": 30.2}, "optB88-vdW against rev-vdW-DF2": {"on_each_member's_sign": {"agree": 3, "disagree": 0}, "on_each_pair's_order": {"agree": 3, "disagree": 0}, "mean_difference": -0.0233, "mean_absolute_difference_as_percent_of_the_mean_size": 6.0, "mean_absolute_difference_in_changes_between_members_as_percent_of_their_mean_size": 2.3}, "RPBE against rev-vdW-DF2": {"on_each_member's_sign": {"agree": 3, "disagree": 0}, "on_each_pair's_order": {"agree": 2, "disagree": 1}, "mean_difference": 0.0467, "mean_absolute_difference_as_percent_of_the_mean_size": 31.0, "mean_absolute_difference_in_changes_between_members_as_percent_of_their_mean_size": 58.1}}}]}